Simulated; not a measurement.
{"formula": "AgS2", "space_group": "Cc", "property": "orbital make-up of the electronic states", "method": {"name": "r²SCAN, with Löwdin's projections of the states", "program": "our DFT code", "known_error": "In our tests on 61 crystals, our DFT code and VASP agreed within 0.05 eV on a centre and 1 point on a share nine times in ten, but another choice of orbitals often changes a share by 10 to 60% of itself, and typically moves a centre by 0.1 eV, or by 0.3 for an early metal's d and 0.7 for a metal's p."}, "notes": ["Our DFT code projects the states on free atoms' orbitals, made orthogonal by Löwdin's method, and our own script averages over energy, so counts and shares are approximate.", "A shell's centre is the mean energy of the middle 80% of its filled states, over all its element's atoms, and its marks are the means around their 10% and 90% points. Its count includes its share of the bonds, so a formally empty shell has one too.", "Energies are from the valence-band top, and states are counted down to −12 eV, or −17 for S 3p. A shell may have gaps between its marks, so its centre is a mean and needn't be a level. Weight in a distant band can pull a mark far out, and the centre too.", "The shares of the highest filled and the lowest empty state are means over any states that are degenerate with them. Those within 0.3 eV can differ, since a flatter band nearby can outweigh that state.", "The rest of the states lies in shells that aren't named, such as most elements' outer s, or in no orbital, as between the atoms. At the lowest empty state it is so large that the named shells are a poor description. Most metals' empty p shells aren't projected on, so their neighbours' counts and shares take in part of that weight.", "The remaining notes are on the crystal's structure and ground state.", "r²SCAN puts Cu's and Ag's filled d levels too high, so such a compound's gap is typically 0.6 to 1.1 eV too narrow, and can close."], "caution": "The crystal's structure or ground state is in some doubt; see the notes after the results.", "structure": {"cell": {"a": 6.387, "b": 11.119, "c": 7.864, "beta": 111.32}, "sites": [["Ag", "4a", 0, 0.0403, 0], ["Ag", "4a", 0.0348, 0.3029, 0.548], ["S", "4a", 0.0312, 0.3655, 0.0825], ["S", "4a", 0.3825, 0.3811, 0.1823], ["S", "4a", 0.4258, 0.0135, 0.1821], ["S", "4a", 0.4682, 0.2767, 0.7259]], "relaxed_in": "r²SCAN", "starting_structure": "a calculated one from the Open Quantum Materials Database"}, "values": {"filled_shells": {"Ag 4d": {"electrons_per_atom": 9.8, "centre_eV": -3.11, "lower_mark_eV": -4.3, "upper_mark_eV": -1.4}, "S 3p": {"electrons_per_atom": 4.3, "centre_eV": -3.65, "lower_mark_eV": -7.7, "upper_mark_eV": -0.5}}, "shares_within_0.3_eV_of_the_valence_band_top_percent": {"S 3p": 69, "Ag 4d": 27, "the rest": 4}, "shares_within_0.3_eV_of_the_conduction_band_bottom_percent": {"S 3p": 64, "Ag 4d": 3, "the rest": 34}, "shares_of_the_highest_filled_state_percent": {"S 3p": 73, "Ag 4d": 25, "the rest": 2}, "shares_of_the_lowest_empty_state_percent": {"S 3p": 47, "Ag 4d": 1, "the rest": 52}}, "ground_state": {"method": "r²SCAN", "program": "our DFT code", "energy_above_hull_meV_per_atom": 75, "magnetic_order": "none"}, "notes_on_the_results": {"notes": ["The remaining notes are on the crystal's structure and ground state.", "The crystal lies 75 meV per atom above another structure of this formula, one built by analogy in space group Pa-3."]}, "run_times": {"this_property": ["Our DFT code, r²SCAN single point with density of states (12 atoms, 100 k-points, 968-point k-mesh for the density of states): 46 s on 16 vCPUs (AMD EPYC)."]}}